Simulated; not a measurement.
{"formula": "NaCuZrS3", "space_group": "Cmcm", "property": "point defect", "of": {"defect": "Tb on Na's site"}, "method": {"name": "r²SCAN supercell at one k-point, searched from several starting structures in PBEsol, corrected for its size, and set against HSE06's band edges, with the 4f electrons of Tb held in the core, as many as Tb³⁺ has", "program": "VASP 6.6.1, with our DFT code for the band edges and the permittivity, and pydefect 0.10.1 for the correction", "known_error": "This sort of defect wasn't checked systematically, but donors' levels deeper than 0.1 eV were 0.4 eV from measured ones on average, and anion vacancies' 0.6 eV; any level at which the 4f shell of Tb gains or loses an electron is missing, and so is any charge that needs one; formation energies were 0.5 eV off for Schottky and Frenkel pairs, nearly all in halides, and a like calculation of neutral oxygen vacancies was 0.8 eV off."}, "notes": ["Charges from +2 to 0 were calculated, in a supercell of 60 atoms whose images lie 9.8 Å apart. There, at one mean-value k-point, away from Γ, VASP relaxed ten defect structures with PBEsol, and then, with r²SCAN, the best at each charge that the defect held. A relaxation stops, often at its first step in the second functional, once it is predicted to gain under 4 meV more in the first or 8 meV in the second, and that gain is counted. One that runs out of steps may have up to 50 meV left. The size correction (after Kumagai and Oba) uses a static permittivity of 10 to 69 by axis.", "The 4f electrons of Tb are held in the core, so any band edge, level or trapping that they would bring is left out.", "Only the nearest neighbours are listed, so longer bonds may be left out.", "The remaining notes are on the crystal's structure and ground state.", "r²SCAN puts Cu's and Ag's filled d levels too high, so such a compound's gap is typically 0.6 to 1.1 eV too narrow, and can close."], "caution": "Some of these results are doubtful; see the notes after them.", "structure": {"cell": {"a": 3.704, "b": 12.969, "c": 9.782}, "sites": [["Na", "4c", 0, 0.2501, 0.25], ["Cu", "4c", 0, 0.5302, 0.25], ["Zr", "4a", 0, 0, 0], ["S", "4c", 0, 0.9229, 0.25], ["S", "8f", 0, 0.3693, 0.5604]], "relaxed_in": "r²SCAN", "starting_structure": "a calculated one from the Materials Project"}, "values": {"host_band_gap_eV": 1.4, "stable_charges": [2, 1], "further_charges_may_be_stable": true, "transition_levels": [{"charges": "+2/+1", "above_valence_band_eV": null, "below_conduction_band_eV": null}], "formation_energy_with_fermi_level_at_valence_band_top_eV": {"+2": -1.14, "+1": null}, "formation_energy_with_fermi_level_in_mid_gap_eV": 0.26, "growth_for_these_energies": {"favours_the_defect": "most", "chemical_potentials_from_elements_at_0_K_eV": {"Tb": -4.5, "Na": -1.83}, "in_equilibrium_with": ["elemental Cu", "solid Na₂Cu₂Zr₃S₈ (structure by analogy)", "solid NaTbS₂ from the Materials Project"]}, "unpaired_electrons_outside_4f_shells": {"+2": 0, "+1": 1}}, "ground_state": {"method": "r²SCAN", "program": "our DFT code", "energy_above_hull_meV_per_atom": 0, "magnetic_order": "none"}, "notes_on_the_results": {"notes": ["Aligned by the mean electrostatic potential, HSE06's valence-band top lies 0.52 eV below r²SCAN's, and its conduction-band bottom 0.09 eV above r²SCAN's, whose gap is 0.79 eV with the supercell's settings. Unless it is said below, a deep level stays put while those edges move, so its depth changes by that edge's shift.", "It isn't known whether the defect can turn negative.", "At a charge of +2, it has 8 S at 2.86 to 3.38 Å and 2 Cu at 3.31 Å, where Na had 8 S at 2.91 to 3.41 Å and 2 Cu at 3.40 Å. At a charge of +1 the defect has the localised electron. 35% of its orbital is on one Zr, with 30% in all on two more Zr nearby. The first Zr's 6 bonds to S, of 2.54 to 2.66 Å, change by between −0.02 and +0.06 Å.", "The following capture's numbers are only for information, and aren't settled, since the energy of one of its two charges isn't. At a charge of +1 the defect can capture a hole from the valence-band top, which frees 1.20 eV. The atoms then move, by 2.3 amu^½ Å in mass-weighted distance, and give 0.38 eV to phonons, so the emission peaks at 0.82 eV. Of that relaxation, 0.20 eV is the correction for the cell's size, mostly for the ions' polarisation beyond it. The motion and its forces are only those within the cell. By the forces that set off that motion, the phonons' mean energy is 27 meV, and so the Huang–Rhys factor is 14. That makes the band 0.24 eV wide at half its height in the cold, and 0.35 eV at 300 K. The two states' parabolas cross 0.43 eV up, which is the classical barrier to capture without light. Any error in HSE06's gap passes into these energies.", "At a charge of +1 the electron is loosely trapped. In our tests such ones came out up to 1.1 eV deeper than in HSE06, so that charge's energy and levels aren't settled. Whether a charge more negative than +1 is stable isn't known, since that turns on an energy that this method can't give.", "These numbers aren't settled, and are only for information. With the Fermi level at the valence-band top, the formation energy came out at 0.06 eV at a charge of +1 and 1.46 eV or less at 0. A bound isn't a run's energy, but that of the next charge with a weakly bound carrier added. A localised carrier's energy is from an orbital of the distorted cell without it, and moves with its band edge from r²SCAN to HSE06. Counted from the valence-band top, the runs put the level (+2/+1) at 1.20 eV.", "With the Fermi level less than 0.57 eV above the valence-band top its energy is below zero, so it would form until it had pushed the Fermi level back."]}, "run_times": {"this_property": ["Our DFT code, r²SCAN single point (12 atoms, 48 k-points): 5 s on 4 vCPUs (AMD EPYC).", "Our DFT code, HSE06 single point with band energies (12 atoms, 96 k-points, bands at 1 k-point): 95 s on 16 vCPUs (AMD EPYC).", "Our DFT code, r²SCAN single point with band energies (12 atoms, 96 k-points, bands at 4 k-points): 12 s on 4 vCPUs (AMD EPYC).", "Our DFT code, r²SCAN DFPT Γ-point phonons, permittivity and Born charges with their ground state (12 atoms, 120 k-points, 675-point k-mesh for the density and further k-points of its own for the field's response): 2.2 min on 16 vCPUs (AMD EPYC).", "pydefect, finite-size charge corrections, 12 runs: 3 to 13 s each on 4 vCPUs (AMD EPYC), summing to 64 s.", "Its runs, timed or not, include those on the perfect crystal, and any on an element, but not those behind its hull of competing phases."]}}